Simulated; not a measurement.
{"formula": "FePdAs6", "space_group": "C2/m", "property": "electric field gradients and quadrupole couplings", "method": {"name": "r²SCAN", "program": "dft", "known_error": "In our tests on 74 crystals, 83 quadrupole couplings of various elements lay typically 10% from the measured ones, and within 25% four times in five, though small ones can be far off."}, "notes": ["The gradients are for atoms at rest. Vzz is the tensor's principal value of largest size. A coupling is the size of eQVzz/h, for the isotope's tabulated quadrupole moment Q (Stone, IAEA, INDC(NDS)-0833, 2021). A site's number counts its element's sites in the structure's order."], "caution": "Some of these results are doubtful; see the notes after them.", "structure": {"cell": {"a": 11.837, "b": 8.388, "c": 8.413, "beta": 134.7}, "sites": [["Fe", "4e", 0.25, 0.25, 0], ["Pd", "4f", 0.25, 0.25, 0.5], ["As", "4i", 0.1423, 0, 0.2852], ["As", "4i", 0.1658, 0, 0.0143], ["As", "8j", 0.0112, 0.352, 0.8579], ["As", "8j", 0.1471, 0.154, 0.6592]], "relaxed_in": "r²SCAN", "starting_structure": "a calculated one from the Alexandria database"}, "values": {"sites": {"Fe": {"Vzz_1e21_V_per_m2": -1.54, "asymmetry": 0.84}, "Pd": {"Vzz_1e21_V_per_m2": null}, "As1": {"Vzz_1e21_V_per_m2": -5.34, "asymmetry": 0.73, "Vzz_axis": "along b", "isotope": "75As", "quadrupole_coupling_size_MHz": 40.2, "highest_NQR_line_MHz": 21.8}, "As2": {"Vzz_1e21_V_per_m2": -21.2, "asymmetry": 0.49, "Vzz_axis": "along b", "isotope": "75As", "quadrupole_coupling_size_MHz": 160, "highest_NQR_line_MHz": 83.0}, "As3": {"Vzz_1e21_V_per_m2": -14.8, "asymmetry": 0.41, "Vzz_axis": "towards a neighbouring Fe", "isotope": "75As", "quadrupole_coupling_size_MHz": 111, "highest_NQR_line_MHz": 57.1}, "As4": {"Vzz_1e21_V_per_m2": -14.1, "asymmetry": 0.51, "Vzz_axis": "at 14° to its shortest bond (to Fe)", "isotope": "75As", "quadrupole_coupling_size_MHz": 106, "highest_NQR_line_MHz": 55.2}}}, "ground_state": {"method": "r²SCAN", "program": "dft", "energy_above_hull_meV_per_atom": 0, "magnetic_order": "none"}, "notes_on_the_results": {"notes": ["In 10²¹ V/m², Vzz comes out as −1.94 (asymmetry 0.95) at Pd. That isn't given as a value, since it's what is left of large parts that cancel, on which our codes have disagreed.", "By Löwdin's projections, As2's p orbital along the axis of Vzz holds 1.31 electrons, and the two across it 1.02 each on average; As3's p orbital along the axis of Vzz holds 1.25 electrons, and the two across it 1.05 each on average; As4's p orbital along the axis of Vzz holds 1.25 electrons, and the two across it 1.05 each on average. These counts move charge from anions to cations, so they compare only between sites with like neighbours, and to about 0.03 electron. In our tests such counts followed large changes of a gradient, but not always those of about 10%.", "At Fe, a coarser mesh of k-points may change the gradient by up to a quarter, or by 0.04 × 10²¹ V/m² where it is small.", "Where the asymmetry is near 1, Vzz's sign and axis say little.", "The remaining notes are on the crystal's structure and ground state.", "The ground state's bands, in r²SCAN, touch or overlap only slightly, and that functional can close a real gap."]}, "run_times": {"this_property": ["r²SCAN single point with electric field gradients, 2 runs (16 atoms): 20 s (288 k-points) and 42 s (9×9×9 k-mesh) on 16 vCPUs (AMD EPYC).", "r²SCAN single point (16 atoms, 288 k-points): 26 s on 16 vCPUs (AMD EPYC).", "Together these used 23 vCPU-minutes."]}}